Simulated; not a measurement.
{"material": "amorphous Ta₀.₇Mg₀.₃O₂.₀₅ on GaN", "family": "amorphous insulators on GaN and silicon carbide", "design": {"channel": "GaN", "host": "Ta", "guest": "Mg", "share": 0.3, "nitrogen": 0}, "what": "band alignment of amorphous Ta₀.₇Mg₀.₃O₂.₀₅ on GaN(0001)", "method": "The line-up is the mean of 10 stacks in r²SCAN, and the insulator's edges are the median of 6 vibrating cells in dielectric-dependent PBE0. All were quenched with the learned potential PET-MAD. The channel's edges are HSE06's, with spin–orbit coupling. The code is our DFT code, but for the channel's lattice and spin–orbit shift and the permittivity, which are VASP's. The interfaces are abrupt, with no interlayer. A stack has a gap if r²SCAN gives it over 0.3 eV at its one k-point. The others are averaged in, and the barriers are unsound if they are the majority. The optical permittivity is from r²SCAN in VASP.", "check_against_measurements": {"summary": "Barriers for holes were compared with 18 photoemission values from three groups, mostly of simple oxides on GaN. A change of insulator within one group's values was 0.63 eV off, against 1.03 eV for predicting no change, but among the metal oxides alone it was hardly better than predicting no change. Barriers for electrons failed the same check (1.6 eV off, no better than no change), and oxynitrides, the interface's own dipole and the other properties are unchecked.", "properties": {"barrier for holes": {"bar": "missed, with an error in a change of 0.63 eV, where 0.5 was allowed and predicting no change gives 1.03", "least_change_taken_as_resolved": "0.65 eV"}}, "failed": {"barrier for electrons": "an error in a change of 1.63 eV, against a bar of 0.50 and 1.60 for predicting no change"}}, "known_limit": "Against 12 measured cases on GaN and SiC, ten of this method's conduction edges were within about 0.8 eV, as often high as low. MgO's was about 3 eV too low, and that of an oxide of Al and Ti 1.5 eV too high. So a change in the barrier for electrons between insulators was no better than predicting none.", "caveats": ["By our own rule, a cell is partly crystallised if its cations' strongest Bragg peak is over half a perfect crystal's. Glassy ones have 0.15 to 0.4 of it, and some lie between.", "The hybrid's gaps of these glasses can miss those of real films by about 2 eV either way. Silica's is 9.9 eV against a measured 8.9 (Afanas'ev and Stesmans, 2000), and MgO's barriers on GaN are 2.3 eV for holes and 0.1 for electrons, against a measured 1.2 and 2.8 (Supardan and colleagues, 2019)."], "against_photoemission": "This very pair wasn't compared. In the check's Ta₂O₅ on GaN, the insulator's conduction edge over the channel's valence edge is 0.78 eV above one group's measured value, and the barrier for holes is 0.44 eV above one group's measured value. This design may miss by another amount.", "percent_of_stacks_with_a_gap": 100.0, "channel_gap_ev": 3.154, "values": {"electron_barrier_ev": 1.554, "hole_barrier_ev": 1.26, "insulator_gap_ev": 5.968, "density_g_cm3": 6.276, "optical_permittivity": 3.546}, "standard_errors_of_sampling": {"electron_barrier_ev": 0.112, "hole_barrier_ev": 0.088, "insulator_gap_ev": 0.093, "density_g_cm3": 0.128, "optical_permittivity": 0.061}, "partly_crystallised_but_counted_with_the_rest": {"stacks": "0 of 10", "cells_of_the_glass": "0 of 6"}, "definitions": "The barrier for holes is the channel's valence edge less the insulator's, and that for electrons is the insulator's conduction edge less the channel's. By our own rule, the glass's valence edge passes over one filled level for every 20 anions, which in oxides usually puts it 0.2 to 0.7 eV under the highest, and with nitrogen can put it further. Its conduction edge passes over up to as many empty levels that are spread over fewer than ten atoms.", "run_times": ["r²SCAN and HSE06 on the channel's crystal in our DFT code (4 atoms): 11 s on 16 vCPUs (Intel Xeon).", "melt, quench and vibrations of the glass with PET-MAD, 6 runs (104 atoms): 2,149 to 2,491 s each on 4 vCPUs (AMD EPYC).", "r²SCAN relaxation of the glass in our DFT code, 6 runs (104 atoms): 191 to 600 s each on 16 vCPUs (AMD EPYC, Intel Xeon).", "levels of the glass in our DFT code, once with HSE06 and twice with dielectric-dependent PBE0, 6 runs (104 atoms): 211 to 455 s each on 16 vCPUs (AMD EPYC, Intel Xeon).", "melt and quench of the insulator on the channel with PET-MAD, 10 runs (290 atoms): 574 to 5,122 s each on 16 vCPUs (AMD EPYC, Intel Xeon).", "r²SCAN relaxation of the stack in our DFT code, 10 runs (380 atoms): 436 to 2,173 s each on 16 vCPUs (AMD EPYC, Intel Xeon)."]}